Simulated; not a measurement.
{"formula": "MgF2", "space_group": "P4_2/mnm", "property": "point defect", "of": {"defect": "Mg vacancy"}, "method": {"name": "HSE06 supercell at one k-point, with the atoms relaxed from where r²SCAN left them after a search in PBEsol, and corrected for its size", "program": "VASP 6.6.1, with our DFT code for the band gap and the permittivities, and pydefect 0.10.1 for the correction", "known_error": "This sort of defect wasn't checked systematically, but donors' levels deeper than 0.1 eV were 0.3 eV from measured ones on average, and anion vacancies' 0.5 eV; those tests had no relaxation in the hybrid."}, "notes": ["Charges from +2 to −2 were calculated, in a supercell of 78 atoms whose images lie 9.7 Å apart. There, at one mean-value k-point, away from Γ, VASP relaxed 33 defect structures with PBEsol, and then, with r²SCAN, the best at each charge that the defect held. A relaxation stops, often at its first step in the second functional, once it is predicted to gain under 4 meV more in the first or 8 meV in the second, and that gain is counted. One that runs out of steps may have up to 50 meV left. The size correction (after Kumagai and Oba) uses a static permittivity of 4.6 to 5.4 by axis.", "The remaining notes are on the crystal's structure and ground state.", "The gap of a halide in r²SCAN is typically 25 to 35% too narrow, by our tests."], "caution": "Some of these results are doubtful; see the notes after them.", "structure": {"cell": {"a": 4.622, "c": 3.046}, "sites": [["Mg", "2a", 0, 0, 0], ["F", "4f", 0.3029, 0.3029, 0]], "relaxed_in": "r²SCAN", "starting_structure": "a measured one from the Crystallography Open Database"}, "values": {"stable_charges": null, "transition_levels": null}, "ground_state": {"method": "r²SCAN", "program": "our DFT code", "energy_above_hull_meV_per_atom": 0, "magnetic_order": "none"}, "notes_on_the_results": {"notes": ["The defect's levels aren't settled, since at a charge of 0 a run didn't finish or didn't settle. The study goes on without counting those runs of the defect, so none of the numbers below is settled.", "VASP then relaxed the perfect cell and six of the defect's structures in HSE06, on the same lattice. The perfect cell's atoms hardly moved. The valence-band top is the perfect cell's highest level, moved by r²SCAN's step from its k-point to the true top, and the gap of 9.5 eV is HSE06's by our DFT code.", "As the Fermi level rises through the gap, the defect's charge goes from 0 to −1, then −2. (0/−1) isn't settled: at a charge of 0, a state that holds its hole may be missing. (−1/−2) lies 2.20 eV above the valence-band top and 7.28 eV below the conduction-band bottom. It isn't known whether the defect can turn positive.", "Counting from the valence-band top, the study from r²SCAN's energies, in the same gap, has (0/−1) not settled; (−1/−2) at 4.20 eV. That study's energy at a charge of −1 isn't plain r²SCAN's, whose self-interaction tends to spread a carrier. The trapped hole's energy is taken from its orbital, as calculated in the same structure without that carrier.", "At a charge of −2, its 6 nearest F (at first 1.99 Å away) move about 0.2 Å outwards. At a charge of −1, with one unpaired electron and 69% of the atoms' spin on one F, its 6 nearest F (at first 1.99 Å away) move by up to 0.2 Å outwards and 0.2 Å inwards.", "At a charge of 0, +2, −1 and +1 the run of a structure that isn't among the stable ones in r²SCAN didn't finish soundly, and is left out.", "The defect's own relaxation in HSE06 gained 0.04 eV at −1 and 0.00 eV at −2. With self-interaction taken out, the study in r²SCAN traps a hole 4.20 eV from the valence-band top, at a charge of −1. Methods can differ by half an eV or more on such a carrier, even on one structure.", "At a charge of −1 the defect can capture an electron from the conduction-band bottom, which frees 7.28 eV. Its luminescence isn't settled, since its levels aren't, so these numbers are only for information. The atoms then move, by 2.4 amu^½ Å in mass-weighted distance, and give 2.05 eV to phonons, so the emission peaks at 5.23 eV. Of that relaxation, 0.69 eV is the correction for the cell's size, mostly for the ions' polarisation beyond it. The motion and its forces are only those within the cell. By the forces that set off that motion, the phonons' mean energy is 49 meV, and so the Huang–Rhys factor is 42. That makes the band 0.75 eV wide at half its height in the cold, and 0.87 eV at 300 K. The two states' parabolas cross 3.3 eV up, which is the classical barrier to capture without light. Any error in HSE06's gap passes into these energies.", "At a charge of 0 at least one starting structure didn't settle, or rearranged the whole cell, and is left out. At a charge of 0 or above, the vacancy's holes can bond the anions around it in many ways. So further starting structures brought those anions together, or moved one towards the empty site. The most promising new structures, if any, were also relaxed in r²SCAN, and count where it finds them clearly lower. A still lower one isn't ruled out."]}, "run_times": {"this_property": ["Our DFT code, r²SCAN single point (6 atoms, 128 k-points): 5 s on 4 vCPUs (Intel Xeon).", "Our DFT code, HSE06 single point with band energies (6 atoms, 108 k-points, bands at 3 k-points): 8 s on 16 vCPUs (Intel Xeon).", "Our DFT code, r²SCAN single point with band energies (6 atoms, 490 k-points, bands at 4 k-points): 4 s on 4 vCPUs (AMD EPYC 9R45).", "Our DFT code, r²SCAN DFPT Γ-point phonons, permittivity and Born charges with their ground state (6 atoms, 128 k-points, further k-points of its own for the field's response): 30 s on 4 vCPUs (Intel Xeon).", "pydefect, finite-size charge corrections, 41 runs: 2 to 4 s each on 4 vCPUs, summing to 96 s.", "Its runs, timed or not, include those on the perfect crystal, and the semilocal search for the defect's structures."]}}